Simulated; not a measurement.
{"formula": "SrSiO3", "space_group": "C2/c", "property": "lattice thermal conductivity", "of": {"temperature_K": 600}, "method": {"name": "the phonons' Boltzmann equation with three-phonon, four-phonon and isotope scattering, and wave-like tunnelling between branches, on forces from r²SCAN", "program": "The DFT code, phono3py 4.13 and FourPhonon 1.3, with our own scripts for the force constants", "known_error": "In our test of r²SCAN near 300 K on 7 crystals with such strongly damped phonons, it was typically a factor of 1.4 from the measured value, and mostly too low."}, "notes": ["The conductivity is a mean over directions, for the perfect lattice as it is at 0 K, whether or not that survives to this temperature.", "The force constants were fitted to the forces in 70 randomly displaced supercells, with Born charges found by perturbation theory with r²SCAN.", "The strongest bonds set the cubic forces' share, which says little of a loosely held atom.", "The carriers' medians are weighted by the heat that each mode carries, and that of the free path needn't be the product of the other two. These medians follow whichever modes still carry the heat, so more scattering can raise them.", "Branches are counted from the lowest at each wavevector.", "The phonons' mesh has 210 wavevectors, and a listed mode's share of the heat is that of all its equivalent wavevectors together. The modes nearest Γ also stand for the longer waves that the mesh misses, so their shares, and those of the lowest frequencies, depend on the mesh.", "Tunnelling between branches is in the conductivity, and is left out of the shares of the heat and of the medians. Tunnelling isn't calculated again for any figure in grains, with one isotope or without four-phonon scattering.", "The grains' walls are taken to scatter every phonon.", "Wavevectors q are in the reciprocal axes of the conventional cell.", "The remaining notes are on the crystal's structure and ground state.", "The gap in r²SCAN is typically 20 to 30% too narrow, by our tests."], "caution": "Some of these results are doubtful; see the notes after them.", "values": {"conductivity_W_per_m_K": 1.7, "conductivity_by_axis_W_per_m_K": {"a": 1.5, "b": 1.5, "c": 1.9}, "principal_conductivities_W_per_m_K": [1.5, 1.5, 2.1], "isotopically_pure_conductivity_W_per_m_K": 1.7, "conductivity_in_100_nm_grains_W_per_m_K": 1.5, "lattice_thermal_diffusivity_mm2_per_s": 0.69, "isochoric_heat_capacity_MJ_per_m3_K": 2.46, "heat_carriers": {"median_free_path_nm": 14, "median_speed_km_per_s": 3.1, "median_lifetime_ps": 3.3, "percent_of_heat_capacity_that_carries_half_the_heat": 0.48}, "frequency_below_which_heat_is_carried_cm-1": {"50%": 58, "90%": 210}, "percent_of_heat_by_frequency_cm-1": {"0 to 50": 42, "50 to 100": 38, "100 to 150": 6, "150 to 200": 3, "200 to 250": 2, "250 to 300": 1, "300 to 350": 1, "350 to 400": 0, "400 to 450": 2, "over 450": 5}, "percent_of_heat_by_branch": {"1": 28, "2": 21, "3": 22, "4": 2, "5": 6, "6": 1, "7 to 90": 18}, "modes_that_carry_the_most_heat": [{"branch": 3, "at": "q = (0, 0, 1/5)", "equivalent_wavevectors": 2, "frequency_cm-1": 43, "speed_km_per_s": 6.5, "lifetime_ps": 10, "percent_of_heat": 4.8}, {"branch": 3, "at": "q = (0, 1/7, 0)", "equivalent_wavevectors": 2, "frequency_cm-1": 37, "speed_km_per_s": 5.4, "lifetime_ps": 10, "percent_of_heat": 3.3}, {"branch": 1, "at": "q = (0, 1/7, 0)", "equivalent_wavevectors": 2, "frequency_cm-1": 22, "speed_km_per_s": 3.2, "lifetime_ps": 28, "percent_of_heat": 3.2}, {"branch": 1, "at": "q = (0, 1/7, 1/5)", "equivalent_wavevectors": 4, "frequency_cm-1": 29, "speed_km_per_s": 3.0, "lifetime_ps": 15, "percent_of_heat": 2.7}, {"branch": 3, "at": "q = (0, 1/7, 1/5)", "equivalent_wavevectors": 4, "frequency_cm-1": 60, "speed_km_per_s": 6.0, "lifetime_ps": 3.2, "percent_of_heat": 2.3}, {"branch": 3, "at": "q = (1/3, 0, −1/5)", "equivalent_wavevectors": 2, "frequency_cm-1": 55, "speed_km_per_s": 5.6, "lifetime_ps": 4.3, "percent_of_heat": 2.1}, {"branch": 3, "at": "q = (1/3, 1/7, −1/5)", "equivalent_wavevectors": 4, "frequency_cm-1": 65, "speed_km_per_s": 5.0, "lifetime_ps": 3.4, "percent_of_heat": 2.0}, {"branch": 2, "at": "q = (1/3, 0, 0)", "equivalent_wavevectors": 2, "frequency_cm-1": 33, "speed_km_per_s": 3.8, "lifetime_ps": 9.0, "percent_of_heat": 2.0}], "heat_capacity_weighted_anharmonic_linewidth_percent_of_frequency": 4.9, "cubic_forces_at_classical_thermal_displacements_percent_of_harmonic": 20, "four_phonon_percent_of_heat_carrying_phonons_scattering": 14, "tunnelling_percent_of_conductivity": 27}, "structure": {"cell": {"a": 12.346, "b": 7.152, "c": 10.892, "beta": 111.61}, "sites": [["Sr", "4c", 0.25, 0.25, 0], ["Sr", "8f", 0.0869, 0.2404, 0.4991], ["Si", "4e", 0, 0.8316, 0.25], ["Si", "8f", 0.1239, 0.4579, 0.2463], ["O", "4e", 0, 0.3686, 0.25], ["O", "8f", 0.0472, 0.0654, 0.8892], ["O", "8f", 0.1067, 0.3105, 0.7482], ["O", "8f", 0.127, 0.4079, 0.105], ["O", "8f", 0.2224, 0.4059, 0.3846]], "relaxed_in": "r²SCAN", "starting_structure": "a measured one from the Crystallography Open Database"}, "ground_state": {"method": "r²SCAN", "program": "dft", "energy_above_hull_meV_per_atom": 0, "magnetic_order": "none"}, "notes_on_the_results": {"notes": ["The direction of the lowest principal value lies 8° from a.", "The conductivity would be 14% higher without four-phonon scattering, and unchanged in the relaxation-time approximation.", "Our own correction for the longest sound waves, which phono3py's mesh samples poorly, gives 13% of the conductivity.", "At 600 K its phonons are strongly damped. Heat then also shifts their frequencies, which is left out, and can change the value by a third or more.", "A separate calculation of its harmonic spectrum, by frozen waves, found no imaginary mode at its own wavevectors."]}, "run_times": {"this_property": ["Drawing of randomly displaced supercells: 2 s on 4 vCPUs (AMD EPYC).", "r²SCAN single point, 74 runs: from 6 s (90 atoms, 2 k-points) to 27 s (150 atoms, 4 k-points) on 16 vCPUs, summing to 18 min.", "r²SCAN DFPT permittivity and Born charges with their ground state (30 atoms, 24 k-points, further k-points of its own for the field's response): 17 s on 16 vCPUs (AMD EPYC).", "phono3py and FourPhonon, phonon Boltzmann transport with three-phonon scattering and randomly sampled four-phonon processes, after a fit of force constants to given forces (30 atoms, 210 three-phonon q-points): 12 min on 16 vCPUs (AMD EPYC).", "Together these used 8.1 vCPU-hours."]}}